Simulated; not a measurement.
{"series": "Responses to fields and strains: ZrO2 with 2 La on cation sites and 2 Nb on cation sites, in a cell of 32 formula units, as a (001) film", "what_changes": "the strain", "about": "These values are gathered from the members' own records, and the series may have further members that aren't given here. A pair of members is compared in the methods that have both. The methods disagree on it if two put it in opposite orders, each by more than any stated margin, and it's otherwise too close to tell if one is within that margin. Signs are counted likewise. A percentage is null where the mean size is within the margin. Agreement between methods doesn't show that they're right.", "quantities": [{"quantity": "the polar phase's static permittivity normal to the film", "methods_and_checks": ["DFT, for one domain at 0 K, from structures that the learned potential PET-MAD proposed. Each functional has its own relaxations. Against measurements, the static permittivity of stress-free cells in r²SCAN+rVV10 had errors of −31 to +145% (8 values) in HfO2 and its alloys and −11 to +27% (6 values) in ZrO2 and its alloys."], "members": [{"member": "-2%", "r²SCAN+rVV10": 30.0, "r²SCAN": 30.8, "PBEsol": 31.0, "LDA": 30.5}, {"member": "0%", "r²SCAN+rVV10": 30.5, "r²SCAN": 31.9, "PBEsol": 31.2, "LDA": 29.0}, {"member": "2%", "r²SCAN+rVV10": 33.8, "r²SCAN": 38.0, "PBEsol": 34.1, "LDA": 30.4}], "agreement": {"margin": 0.3, "all methods": {"on_each_member's_sign": {"agree": 3, "disagree": 0}, "on_each_pair's_order": {"agree": 1, "disagree": 1, "too_close_to_tell": 1}}, "r²SCAN against r²SCAN+rVV10": {"on_each_member's_sign": {"agree": 3, "disagree": 0}, "on_each_pair's_order": {"agree": 3, "disagree": 0}, "mean_difference": 2.13, "mean_absolute_difference_as_percent_of_the_mean_size": 6.8, "mean_absolute_difference_in_changes_between_members_as_percent_of_their_mean_size": 89.5}, "PBEsol against r²SCAN+rVV10": {"on_each_member's_sign": {"agree": 3, "disagree": 0}, "on_each_pair's_order": {"agree": 2, "disagree": 0, "too_close_to_tell": 1}, "mean_difference": 0.667, "mean_absolute_difference_as_percent_of_the_mean_size": 2.1, "mean_absolute_difference_in_changes_between_members_as_percent_of_their_mean_size": 18.4}, "LDA against r²SCAN+rVV10": {"on_each_member's_sign": {"agree": 3, "disagree": 0}, "on_each_pair's_order": {"agree": 1, "disagree": 1, "too_close_to_tell": 1}, "mean_difference": -1.47, "mean_absolute_difference_as_percent_of_the_mean_size": 5.7, "mean_absolute_difference_in_changes_between_members_as_percent_of_their_mean_size": 102.6}}}, {"quantity": "the polar phase's e33, in C/m²", "methods_and_checks": ["DFT, for one domain at 0 K, from structures that the learned potential PET-MAD proposed. Each functional has its own relaxations. Signs are for an axis along the polarisation, as counted from the fluorite structure. This quantity wasn't checked against measurements in HfO2 or ZrO2."], "members": [{"member": "-2%", "r²SCAN+rVV10": -1.32, "r²SCAN": -1.04, "PBEsol": -1.17, "LDA": -1.59}, {"member": "0%", "r²SCAN+rVV10": -1.98, "r²SCAN": -1.8, "PBEsol": -1.81, "LDA": -2.04}, {"member": "2%", "r²SCAN+rVV10": -2.68, "r²SCAN": -2.88, "PBEsol": -2.47, "LDA": -2.57}], "agreement": {"margin": 0.015, "all methods": {"on_each_member's_sign": {"agree": 3, "disagree": 0}, "on_each_pair's_order": {"agree": 3, "disagree": 0}}, "r²SCAN against r²SCAN+rVV10": {"on_each_member's_sign": {"agree": 3, "disagree": 0}, "on_each_pair's_order": {"agree": 3, "disagree": 0}, "mean_difference": 0.0867, "mean_absolute_difference_as_percent_of_the_mean_size": 11.0, "mean_absolute_difference_in_changes_between_members_as_percent_of_their_mean_size": 35.3}, "PBEsol against r²SCAN+rVV10": {"on_each_member's_sign": {"agree": 3, "disagree": 0}, "on_each_pair's_order": {"agree": 3, "disagree": 0}, "mean_difference": 0.177, "mean_absolute_difference_as_percent_of_the_mean_size": 8.9, "mean_absolute_difference_in_changes_between_members_as_percent_of_their_mean_size": 4.4}, "LDA against r²SCAN+rVV10": {"on_each_member's_sign": {"agree": 3, "disagree": 0}, "on_each_pair's_order": {"agree": 3, "disagree": 0}, "mean_difference": -0.0733, "mean_absolute_difference_as_percent_of_the_mean_size": 7.4, "mean_absolute_difference_in_changes_between_members_as_percent_of_their_mean_size": 27.9}}}, {"quantity": "the polar phase's d33 with its plane clamped, in pm/V", "methods_and_checks": ["DFT, for one domain at 0 K, from structures that the learned potential PET-MAD proposed. Each functional has its own relaxations. Signs are for an axis along the polarisation, as counted from the fluorite structure. This quantity wasn't checked against measurements in HfO2 or ZrO2."], "members": [{"member": "-2%", "r²SCAN+rVV10": -3.63, "r²SCAN": -2.8, "PBEsol": -3.27, "LDA": -4.31}, {"member": "0%", "r²SCAN+rVV10": -5.78, "r²SCAN": -5.12, "PBEsol": -5.37, "LDA": -5.93}, {"member": "2%", "note": "Its own record lists a doubt. The polar phase's softest strain has a modulus of 49 GPa in r²SCAN+rVV10, 24 GPa in r²SCAN, 47 GPa in PBEsol and 64 GPa in LDA, so the constants d that involve it are uncertain.", "r²SCAN+rVV10": -8.43, "r²SCAN": -11.76, "PBEsol": -7.98, "LDA": -8.2}], "agreement": {"margin": 0.05, "all methods": {"on_each_member's_sign": {"agree": 3, "disagree": 0}, "on_each_pair's_order": {"agree": 3, "disagree": 0}}, "r²SCAN against r²SCAN+rVV10": {"on_each_member's_sign": {"agree": 3, "disagree": 0}, "on_each_pair's_order": {"agree": 3, "disagree": 0}, "mean_difference": -0.613, "mean_absolute_difference_as_percent_of_the_mean_size": 27.0, "mean_absolute_difference_in_changes_between_members_as_percent_of_their_mean_size": 86.7}, "PBEsol against r²SCAN+rVV10": {"on_each_member's_sign": {"agree": 3, "disagree": 0}, "on_each_pair's_order": {"agree": 3, "disagree": 0}, "mean_difference": 0.407, "mean_absolute_difference_as_percent_of_the_mean_size": 6.8, "mean_absolute_difference_in_changes_between_members_as_percent_of_their_mean_size": 1.9}, "LDA against r²SCAN+rVV10": {"on_each_member's_sign": {"agree": 3, "disagree": 0}, "on_each_pair's_order": {"agree": 3, "disagree": 0}, "mean_difference": -0.2, "mean_absolute_difference_as_percent_of_the_mean_size": 5.9, "mean_absolute_difference_in_changes_between_members_as_percent_of_their_mean_size": 19.0}}}, {"quantity": "the monoclinic phase's static permittivity normal to the film, with its long axis (when stress-free) along the film's normal and its twofold axis in the film's plane", "methods_and_checks": ["DFT, for one domain at 0 K, from structures that the learned potential PET-MAD proposed. Each functional has its own relaxations. Against measurements, the static permittivity of stress-free cells in r²SCAN+rVV10 had errors of −31 to +145% (8 values) in HfO2 and its alloys and −11 to +27% (6 values) in ZrO2 and its alloys."], "members": [{"member": "-2%", "r²SCAN+rVV10": 17.2, "r²SCAN": 17.4, "PBEsol": 17.7, "LDA": 16.8}, {"member": "0%", "r²SCAN+rVV10": 17.7, "r²SCAN": 18.1, "PBEsol": 18.2, "LDA": 17.1}], "agreement": {"margin": 0.2, "all methods": {"on_each_member's_sign": {"agree": 2, "disagree": 0}, "on_each_pair's_order": {"agree": 1, "disagree": 0}}, "r²SCAN against r²SCAN+rVV10": {"on_each_member's_sign": {"agree": 2, "disagree": 0}, "on_each_pair's_order": {"agree": 1, "disagree": 0}, "mean_difference": 0.3, "mean_absolute_difference_as_percent_of_the_mean_size": 1.7, "mean_absolute_difference_in_changes_between_members_as_percent_of_their_mean_size": 40.0}, "PBEsol against r²SCAN+rVV10": {"on_each_member's_sign": {"agree": 2, "disagree": 0}, "on_each_pair's_order": {"agree": 1, "disagree": 0}, "mean_difference": 0.5, "mean_absolute_difference_as_percent_of_the_mean_size": 2.9, "mean_absolute_difference_in_changes_between_members_as_percent_of_their_mean_size": 0.0}, "LDA against r²SCAN+rVV10": {"on_each_member's_sign": {"agree": 2, "disagree": 0}, "on_each_pair's_order": {"agree": 1, "disagree": 0}, "mean_difference": -0.5, "mean_absolute_difference_as_percent_of_the_mean_size": 2.9, "mean_absolute_difference_in_changes_between_members_as_percent_of_their_mean_size": 40.0}}}]}